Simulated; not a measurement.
{"formula": "Ba2RuO2Se2", "space_group": "C2/m", "property": "orbital make-up of the electronic states", "method": {"name": "r²SCAN, with Löwdin's projections of the states", "program": "our DFT code", "known_error": "In our tests on 61 crystals, our DFT code and VASP agreed within 0.05 eV on a centre and 1 point on a share nine times in ten, but another choice of orbitals often changes a share by 10 to 60% of itself, and typically moves a centre by 0.1 eV, or by 0.3 for an early metal's d and 0.7 for a metal's p."}, "notes": ["Our DFT code projects the states on free atoms' orbitals, made orthogonal by Löwdin's method, and our own script averages over energy, so counts and shares are approximate.", "A shell's centre is the mean energy of the middle 80% of its filled states, over all its element's atoms, and its marks are the means around their 10% and 90% points. Its count includes its share of the bonds, so a formally empty shell has one too.", "What a shell has below the lowest energy that is counted, as in the 2s bands of N, O and F, is left out, so its count can be short.", "Energies are from the valence-band top, and states are counted down to −12 eV, or −17 for Ba 5p. A shell may have gaps between its marks, so its centre is a mean and needn't be a level. Weight in a distant band can pull a mark far out, and the centre too.", "The shares of the highest filled and the lowest empty state are means over any states that are degenerate with them. Those within 0.3 eV can differ, since a flatter band nearby can outweigh that state.", "The rest of the states lies in shells that aren't named, such as most elements' outer s, or in no orbital, as between the atoms. Most metals' empty p shells aren't projected on, so their neighbours' counts and shares take in part of that weight.", "The empty d shell of Ba is projected on for the shares, and not for the counts.", "The d shell of Ba is wide enough to take in part of the neighbours' states, so its weight in the filled states can be too high.", "These states are calculated without spin–orbit coupling, which would split Ba 5p and Se 4p.", "The remaining notes are on the crystal's structure and ground state.", "r²SCAN can choose the wrong magnetic order, or give one to a crystal that really has none."], "caution": "The crystal's structure or ground state is in some doubt; see the notes after the results.", "values": {"filled_shells": {"Ba 5p": {"electrons_per_atom": 5.9, "centre_eV": -11.91, "lower_mark_eV": -12.6, "upper_mark_eV": -11.0}, "Ru 4d": {"electrons_per_atom": 6.4, "centre_eV": -2.68, "lower_mark_eV": -4.8, "upper_mark_eV": -0.3}, "O 2p": {"electrons_per_atom": 5.1, "centre_eV": -2.92, "lower_mark_eV": -4.9, "upper_mark_eV": -0.8}, "Se 4p": {"electrons_per_atom": 4.9, "centre_eV": -2.12, "lower_mark_eV": -3.9, "upper_mark_eV": -0.7}}, "shares_within_0.3_eV_of_the_valence_band_top_percent": {"Ru 4d": 48, "Se 4p": 28, "O 2p": 19, "Ba 5d": 3, "the rest": 3}, "shares_within_0.3_eV_of_the_conduction_band_bottom_percent": {"Ru 4d": 42, "Se 4p": 35, "Ba 5d": 9, "O 2p": 3, "the rest": 10}, "shares_of_the_highest_filled_state_percent": {"Ru 4d": 57, "Se 4p": 35, "O 2p": 6, "Ba 5d": 1, "the rest": 2}, "shares_of_the_lowest_empty_state_percent": {"Ru 4d": 42, "Se 4p": 34, "Ba 5d": 9, "O 2p": 3, "the rest": 11}}, "structure": {"cell": {"a": 12.358, "b": 4.033, "c": 7.229, "beta": 120.27}, "sites": [["Ba", "4i", 0.19, 0, 0.727], ["Ru", "2a", 0, 0, 0], ["O", "4i", 0.1737, 0, 0.0769], ["Se", "4i", 0.46, 0, 0.7372]], "relaxed_in": "r²SCAN", "starting_structure": "a calculated one from the Alexandria database"}, "ground_state": {"method": "r²SCAN", "program": "our DFT code", "energy_above_hull_meV_per_atom": 57, "magnetic_order": "antiferromagnetic"}, "notes_on_the_results": {"notes": ["The highest energy at which Ba 5p holds most of the states is −11.18 eV, and the next band begins 5.90 eV above that.", "The remaining notes are on the crystal's structure and ground state.", "Without a U, the gap in r²SCAN of a compound with moments on an open d shell can be several times too narrow.", "The ground state leaves out spin–orbit coupling, which is strong on Ru, and can change or remove the moments, and with them the order and any gap."]}, "run_times": {"this_property": ["Our DFT code, r²SCAN single point with density of states, 2 runs (14 atoms, 80 k-points, 720-point k-mesh for the density of states, spin-polarised): 69 to 83 s each on 16 vCPUs (AMD EPYC).", "Of these, the runs added for the analysis of the shells (methods run: r²SCAN) used 18 vCPU-minutes.", "Of these, the runs added for the analysis of the band edges (methods run: r²SCAN) used 22 vCPU-minutes.", "A calculation may also rest on runs that weren't added for it."]}}